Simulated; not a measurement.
{"formula": "Bi2Fe4O9", "space_group": "Pbam", "property": "phonon spectrum", "method": {"name": "harmonic phonons by finite displacements in r²SCAN+U", "program": "The DFT code for the forces and phonopy 4.13 for the interpolation, with our own scripts for the force constants and sums", "known_error": "In our tests of r²SCAN on magnetic insulators, mostly with a U, the highest optical frequency at Γ, without any longitudinal shift, was typically 1% from the measured one and at worst 35% (17 crystals), and the entropy, which lacks the spins' part, up to 22% too low (4)."}, "notes": ["The force constants are from frozen waves at 8 distinct wavevectors, on a superlattice that is at least 12 Å across.", "Its magnetic state has less symmetry than its space group, as has any distortion that comes with it, which can split modes, and where it makes two kinds of one named point, the softer is listed.", "The LO–TO splitting is from Born charges and ε∞ found by perturbation theory with PBEsol+U, on the crystal as relaxed in PBEsol+U, with a U of 3.5 eV on Fe, so the longitudinal modes and the highest frequency are less sure than the rest.", "The optical frequencies at Γ are without the shift of the longitudinal modes.", "The sums over the modes are given whether or not the crystal survives to each temperature, and leave out anharmonicity, thermal expansion and the spins' part.", "An instability between the calculated wavevectors could be missed, as could a weak one to a uniform strain.", "The Debye temperature is that of a Debye spectrum with the same mean frequency, and can lie far from the usual one, which rests on the sound waves.", "The dispersion's lines are in the reciprocal axes of the conventional cell, and run from Γ up to the wave that doubles the primitive cell. A point with * is interpolated, which is least sure for the lowest branches, and can make a real mode imaginary. At ζ = 0 the longitudinal modes have their shift for that direction.", "Wavevectors q are in the reciprocal axes of the conventional cell.", "The vibrations are calculated without spin–orbit coupling, which can shift them with such heavy atoms.", "The remaining notes are on the crystal's structure and ground state.", "A non-collinear magnetic order, of which none was calculated, may be lower.", "In our tests on oxides, the gap in r²SCAN with a U missed measured ones by 0.5 eV on average, and was about as often too wide as too narrow.", "r²SCAN+U can choose the wrong magnetic order, or give one to a crystal that really has none."], "caution": "The crystal's structure or ground state is in some doubt; see the notes after the results.", "structure": {"cell": {"a": 8.036, "b": 8.462, "c": 6.036}, "sites": [["Bi", "4g", 0.1796, 0.3245, 0], ["Fe", "4e", 0, 0, 0.2592], ["Fe", "4h", 0.1474, 0.6638, 0.5], ["O", "2d", 0, 0.5, 0.5], ["O", "4g", 0.1503, 0.0692, 0], ["O", "4h", 0.134, 0.0931, 0.5], ["O", "8i", 0.1304, 0.7938, 0.2415]], "relaxed_in": "r²SCAN+U (U = 2.5 eV on Fe)", "starting_structure": "a measured one from the Crystallography Open Database"}, "values": {"has_imaginary_modes": false, "highest_frequency_cm-1": 830, "optical_frequencies_at_gamma_cm-1": [45, 60, 64, 67, 83, 90, 90, 92, 110, 113, 116, 121, 122, 128, 129, 130, 138, 145, 156, 160, 170, 174, 184, 187, 194, 205, 206, 207, 208, 210, 219, 222, 227, 239, 272, 281, 282, 295, 296, 302, 305, 306, 309, 320, 325, 332, 336, 336, 337, 341, 348, 350, 360, 364, 371, 373, 377, 392, 393, 425, 427, 429, 432, 447, 467, 478, 515, 516, 530, 532, 532, 538, 546, 564, 572, 576, 585, 610, 626, 640, 648, 654, 676, 728, 745, 817, 821], "highest_longitudinal_frequency_at_gamma_cm-1": 830, "frequencies_at_zone_boundary_cm-1": {"q = (0, 0, 1/2)": [40, 49, 54, 60, 65, 66, 79, 84, 85, 89, 96, 99, 106, 110, 115, 117, 127, 147, 153, 157, 165, 169, 181, 188, 188, 197, 198, 200, 205, 208, 212, 213, 237, 241, 246, 246, 247, 266, 266, 272, 277, 292, 293, 294, 302, 307, 308, 314, 322, 325, 329, 337, 349, 352, 352, 358, 365, 378, 378, 386, 407, 408, 417, 418, 436, 459, 467, 472, 500, 504, 505, 511, 517, 520, 555, 565, 569, 591, 620, 624, 625, 633, 643, 651, 654, 678, 725, 739, 815, 818], "q = (1/2, 1/2, 0)": [41, 41, 44, 44, 56, 56, 66, 66, 86, 86, 105, 105, 118, 118, 123, 123, 138, 138, 146, 146, 148, 148, 168, 168, 177, 177, 184, 184, 187, 187, 210, 210, 223, 223, 240, 240, 243, 243, 272, 272, 288, 288, 305, 305, 310, 310, 330, 330, 331, 331, 339, 339, 350, 350, 360, 360, 374, 374, 392, 392, 399, 399, 410, 410, 459, 459, 459, 459, 498, 498, 529, 529, 532, 532, 536, 536, 568, 568, 580, 580, 634, 634, 646, 646, 702, 702, 724, 724, 827, 827], "q = (1/2, 0, 0)": [41, 42, 55, 56, 62, 62, 67, 68, 86, 86, 102, 103, 114, 116, 126, 126, 129, 129, 136, 137, 156, 158, 158, 158, 170, 171, 184, 186, 193, 194, 206, 209, 214, 214, 236, 237, 272, 273, 279, 281, 291, 295, 304, 304, 306, 308, 328, 328, 328, 330, 337, 338, 339, 339, 361, 365, 378, 380, 392, 393, 394, 395, 420, 420, 423, 430, 455, 456, 513, 518, 523, 527, 529, 535, 536, 538, 565, 570, 581, 581, 625, 631, 646, 647, 695, 699, 734, 736, 825, 826], "q = (0, 1/2, 0)": [46, 46, 50, 50, 55, 55, 70, 70, 87, 87, 94, 94, 115, 115, 127, 127, 127, 127, 143, 143, 156, 156, 170, 170, 182, 182, 183, 183, 193, 193, 208, 208, 215, 215, 226, 226, 267, 267, 271, 271, 289, 289, 308, 308, 311, 311, 332, 332, 339, 339, 345, 345, 348, 348, 354, 354, 370, 370, 381, 381, 394, 394, 436, 436, 448, 448, 465, 465, 508, 508, 532, 532, 533, 533, 538, 538, 569, 569, 580, 580, 627, 627, 649, 649, 674, 674, 736, 736, 828, 828], "q = (1/2, 0, 1/2)": [52, 53, 53, 55, 65, 66, 81, 82, 84, 84, 94, 95, 117, 117, 127, 130, 130, 131, 136, 138, 172, 172, 177, 178, 192, 192, 205, 206, 206, 209, 212, 212, 231, 232, 247, 249, 254, 254, 282, 282, 282, 284, 291, 294, 302, 306, 314, 315, 315, 316, 336, 338, 356, 357, 365, 366, 382, 384, 386, 386, 389, 390, 418, 420, 426, 428, 460, 460, 503, 508, 508, 509, 530, 530, 553, 556, 581, 583, 598, 599, 641, 642, 651, 653, 683, 685, 717, 720, 820, 820], "q = (0, 1/2, 1/2)": [53, 53, 59, 59, 65, 65, 74, 74, 79, 79, 92, 92, 112, 112, 119, 119, 142, 142, 167, 167, 177, 177, 183, 183, 185, 185, 196, 196, 204, 204, 205, 205, 236, 236, 244, 244, 254, 254, 275, 275, 279, 279, 289, 289, 294, 294, 319, 319, 328, 328, 348, 348, 358, 358, 368, 368, 378, 378, 391, 391, 394, 394, 413, 413, 458, 458, 458, 458, 496, 496, 506, 506, 521, 521, 558, 558, 584, 584, 627, 627, 630, 630, 639, 639, 665, 665, 732, 732, 818, 818], "q = (1/2, 1/2, 1/2)": [54, 54, 63, 63, 70, 70, 72, 72, 81, 81, 97, 97, 113, 113, 119, 119, 125, 125, 162, 162, 167, 167, 182, 182, 192, 192, 193, 193, 204, 204, 230, 230, 241, 241, 245, 245, 247, 247, 269, 269, 283, 283, 294, 294, 298, 298, 311, 311, 323, 323, 356, 356, 358, 358, 368, 368, 379, 379, 382, 382, 401, 401, 411, 411, 446, 446, 462, 462, 504, 504, 508, 508, 514, 514, 558, 558, 586, 586, 595, 595, 640, 640, 652, 652, 689, 689, 713, 713, 821, 821]}, "dispersion_cm-1": {"(ζ, 0, 0)": {"ζ = 0": [0, 0, 0, 45, 60, 64, 67, 83, 90, 91, 93, 110, 113, 116, 122, 125, 128, 129, 130, 138, 151, 156, 160, 170, 174, 184, 187, 194, 205, 206, 207, 209, 210, 219, 222, 227, 239, 272, 281, 294, 295, 296, 302, 306, 306, 309, 320, 325, 332, 336, 337, 341, 343, 350, 361, 364, 371, 373, 377, 384, 392, 393, 425, 427, 429, 432, 447, 467, 501, 516, 522, 530, 532, 532, 538, 545, 564, 572, 576, 585, 610, 640, 645, 654, 675, 696, 728, 745, 817, 830], "ζ = 1/4*": [25, 31, 42, 46, 61, 63, 68, 76, 87, 88, 96, 106, 115, 119, 124, 124, 128, 133, 134, 144, 144, 157, 163, 164, 168, 173, 183, 191, 200, 203, 205, 209, 212, 217, 231, 232, 254, 274, 277, 288, 295, 301, 301, 305, 306, 308, 322, 326, 329, 333, 338, 340, 343, 346, 352, 370, 375, 377, 379, 389, 393, 401, 410, 425, 430, 437, 445, 464, 506, 517, 522, 529, 531, 534, 535, 543, 564, 571, 578, 584, 616, 638, 646, 649, 681, 703, 727, 743, 820, 829], "ζ = 1/2": [41, 42, 55, 56, 62, 62, 67, 68, 86, 86, 102, 103, 114, 116, 126, 126, 129, 129, 136, 137, 156, 158, 158, 158, 170, 171, 184, 186, 193, 194, 206, 209, 214, 214, 236, 237, 272, 273, 279, 281, 291, 295, 304, 304, 306, 308, 328, 328, 328, 330, 337, 338, 339, 339, 361, 365, 378, 380, 392, 393, 394, 395, 420, 420, 423, 430, 455, 456, 513, 518, 523, 527, 529, 535, 536, 538, 565, 570, 581, 581, 625, 631, 646, 647, 695, 699, 734, 736, 825, 826]}, "(0, ζ, 0)": {"ζ = 0": [0, 0, 0, 45, 60, 64, 72, 83, 90, 90, 92, 111, 113, 116, 121, 122, 128, 129, 138, 140, 145, 156, 160, 170, 174, 184, 187, 194, 205, 206, 207, 208, 210, 219, 225, 229, 245, 272, 281, 282, 295, 296, 302, 305, 306, 312, 320, 325, 332, 336, 336, 337, 341, 347, 360, 364, 369, 371, 373, 377, 392, 425, 427, 429, 431, 447, 467, 478, 506, 515, 516, 530, 532, 538, 538, 546, 564, 572, 576, 585, 626, 627, 648, 650, 666, 676, 728, 745, 821, 830], "ζ = 1/4*": [28, 30, 43, 44, 55, 61, 69, 80, 84, 88, 94, 106, 117, 118, 120, 121, 130, 133, 134, 145, 148, 157, 159, 171, 183, 184, 186, 193, 194, 196, 206, 209, 211, 221, 222, 231, 252, 269, 276, 283, 285, 296, 301, 307, 309, 314, 327, 335, 337, 337, 338, 340, 342, 346, 356, 362, 363, 376, 376, 378, 388, 415, 429, 433, 442, 445, 461, 479, 507, 511, 523, 531, 532, 537, 538, 542, 566, 571, 577, 584, 626, 627, 649, 650, 669, 676, 731, 742, 824, 830], "ζ = 1/2": [46, 46, 50, 50, 55, 55, 70, 70, 87, 87, 94, 94, 115, 115, 127, 127, 127, 127, 143, 143, 156, 156, 170, 170, 182, 182, 183, 183, 193, 193, 208, 208, 215, 215, 226, 226, 267, 267, 271, 271, 289, 289, 308, 308, 311, 311, 332, 332, 339, 339, 345, 345, 348, 348, 354, 354, 370, 370, 381, 381, 394, 394, 436, 436, 448, 448, 465, 465, 508, 508, 532, 532, 533, 533, 538, 538, 569, 569, 580, 580, 627, 627, 649, 649, 674, 674, 736, 736, 828, 828]}, "(0, 0, ζ)": {"ζ = 0": [0, 0, 0, 45, 60, 64, 67, 83, 90, 90, 92, 110, 113, 116, 121, 128, 129, 130, 131, 138, 145, 156, 160, 170, 174, 184, 187, 201, 205, 206, 207, 208, 210, 219, 222, 227, 239, 272, 281, 282, 296, 299, 302, 305, 307, 309, 320, 325, 332, 336, 336, 341, 347, 350, 361, 364, 371, 373, 377, 392, 393, 405, 427, 429, 432, 447, 455, 470, 478, 515, 516, 532, 532, 532, 538, 545, 564, 572, 585, 610, 626, 640, 648, 654, 660, 676, 728, 745, 817, 821], "ζ = 1/4*": [32, 37, 53, 54, 64, 66, 67, 80, 87, 88, 91, 103, 109, 116, 123, 126, 132, 140, 146, 147, 152, 160, 166, 177, 182, 187, 197, 201, 203, 207, 209, 215, 220, 221, 225, 231, 253, 275, 276, 282, 282, 286, 295, 301, 311, 312, 314, 327, 330, 337, 339, 345, 348, 349, 352, 354, 357, 374, 381, 382, 406, 413, 421, 422, 430, 452, 465, 476, 478, 506, 511, 521, 526, 528, 551, 555, 567, 583, 602, 614, 625, 638, 647, 652, 666, 670, 727, 742, 816, 819], "ζ = 1/2": [40, 49, 54, 60, 65, 66, 79, 84, 85, 89, 96, 99, 106, 110, 115, 117, 127, 147, 153, 157, 165, 169, 181, 188, 188, 197, 198, 200, 205, 208, 212, 213, 237, 241, 246, 246, 247, 266, 266, 272, 277, 292, 293, 294, 302, 307, 308, 314, 322, 325, 329, 337, 349, 352, 352, 358, 365, 378, 378, 386, 407, 408, 417, 418, 436, 459, 467, 472, 500, 504, 505, 511, 517, 520, 555, 565, 569, 591, 620, 624, 625, 633, 643, 651, 654, 678, 725, 739, 815, 818]}}, "density_of_states": {"bin_width_cm-1": 50, "percent_of_modes": [2, 11, 9, 10, 8, 8, 10, 9, 5, 4, 7, 5, 4, 3, 2, 0, 2]}, "mean_frequency_cm-1": 331, "mean_frequency_by_element_cm-1": {"Bi": 106, "Fe": 263, "O": 412}, "debye_temperature_of_the_mean_frequency_K": 636, "widest_gap_cm-1": 70, "branch_groups": [{"branches": 86, "range_cm-1": [0, 704], "kinetic_energy_percent": {"O": 58, "Fe": 28, "Bi": 14}}, {"branches": 2, "range_cm-1": [713, 745], "kinetic_energy_percent": {"O": 93}}, {"branches": 2, "range_cm-1": [815, 830], "kinetic_energy_percent": {"O": 92}}], "zero_point_energy_meV_per_atom": 61.6, "vibrational_free_energy_meV_per_atom": {"50 K": 61, "100 K": 59, "200 K": 48, "298 K": 29, "600 K": -65, "1000 K": -247}, "vibrational_entropy_J_per_K_mol_atoms": {"50 K": 2.1, "100 K": 6.3, "200 K": 14.8, "298 K": 22.0, "600 K": 37.2, "1000 K": 49.4}, "isochoric_heat_capacity_J_per_K_mol_atoms": {"50 K": 3.8, "100 K": 8.8, "200 K": 16.0, "298 K": 19.6, "600 K": 23.3, "1000 K": 24.3}, "isochoric_specific_heat_at_298_K_J_per_g_K": 0.375, "mean_on_site_force_constant_N_per_m": {"Bi": 235, "Fe": 287, "O": 194}, "rms_displacement_along_one_axis_at_298_K_Å": {"Bi": 0.085, "Fe": 0.076, "O": 0.101}, "rms_displacement_along_one_axis_at_0_K_Å": {"Bi": 0.032, "Fe": 0.039, "O": 0.06}, "rms_displacement_by_axis_at_298_K_Å": {"Bi": {"a": 0.082, "b": 0.078, "c": 0.093}, "Fe": {"a": 0.08, "b": 0.075, "c": 0.072}, "O": {"a": 0.102, "b": 0.096, "c": 0.105}}}, "measured": ["Measured: highest zone-centre phonon 812 cm⁻¹ (FTIR powder absorption)."], "ground_state": {"method": "r²SCAN+U", "program": "dft", "energy_above_hull_meV_per_atom": 0, "magnetic_order": "antiferromagnetic"}, "notes_on_the_results": {"notes": ["The zone's boundary is listed only where a wave doubles the cell. The softest mode there has 67% of its kinetic energy on Bi, 19% on O and 14% on Fe. O moves furthest.", "The forces are those of its calculated antiferromagnetic order at 0 K.", "The remaining notes are on the crystal's structure and ground state.", "In its magnetic order, a distortion shifts atoms by up to 0.01 Å, which is averaged out in the structure that is given."]}, "run_times": {"this_property": ["r²SCAN+U single point, 228 runs (spin-polarised): from 99 s (60 atoms, 32 k-points) to 8.8 min (120 atoms, 16 k-points) on 16 vCPUs, summing to 21 h.", "PBEsol+U single point, 2 runs (60 atoms, spin-polarised): 21 s (16 k-points) and 54 s (54 k-points) on 16 vCPUs (AMD EPYC).", "PBEsol+U relaxation (60 atoms, 16 k-points, spin-polarised, 6 steps): 48 s on 16 vCPUs (AMD EPYC).", "PBEsol+U single point with band energies, 2 runs (60 atoms, 54 k-points, spin-polarised): 90 s (bands at 26 k-points) and 1.9 min (bands at 40 k-points) on 16 vCPUs (AMD EPYC).", "PBEsol+U DFPT permittivity and Born charges with their ground state (60 atoms, 24 k-points, 96-point k-mesh for the field's response in a reduced basis, spin-polarised): 31 min on 32 vCPUs (Intel Xeon).", "phonopy, phonon spectrum and thermal properties from given force constants (30 atoms): 7 s on 4 vCPUs (Intel Xeon).", "phonopy, phonon density of states from given force constants (30 atoms): 3 s on 4 vCPUs (AMD EPYC).", "phonopy, phonon dispersion from given force constants (30 atoms): 2 s on 4 vCPUs (AMD EPYC).", "Together these used 348 vCPU-hours."]}}